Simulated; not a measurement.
{"formula": "CaTe2O5", "space_group": "P2_1/c", "property": "point defect", "of": {"defect": "Sb on Te's site", "site": ["Te", "4e", 0.3492, 0.143, 0.4901]}, "method": {"name": "DD-RSH-CAM supercell at one k-point, with the atoms held where r²SCAN left them after a search in PBEsol, and corrected for its size", "program": "VASP 6.6.1, with our DFT code for the band gap and the permittivities, and pydefect 0.10.1 for the correction", "known_error": "Seventeen donors' levels were 0.19 eV from measured ones on average, but the six deeper than 0.1 eV were 0.4 off and the worst 1.7."}, "notes": ["Charges from +1 to −1 were calculated, in a supercell of 64 atoms whose images lie 11.1 Å apart. There, at one mean-value k-point, away from Γ, VASP relaxed nine defect structures with PBEsol, and then, with r²SCAN, the best at each charge that the defect held. A relaxation stops, often at its first step in the second functional, once it is predicted to gain under 4 meV more in the first or 8 meV in the second, and that gain is counted. One that runs out of steps may have up to 50 meV left. The size correction (after Kumagai and Oba) uses a static permittivity of 8.5 to 19.4 by axis. Of two sites it is on the one that is lowest at a charge of −1, by 0.36 eV in PBEsol. Its other charges were started only there, and on another site its levels may differ.", "VASP then ran DD-RSH-CAM on four of the defect's structures and on the perfect cell, with the atoms held. Those are the states that were stable in r²SCAN or might become so, and the hybrid hasn't tested any other charge. The valence-band top is the perfect cell's highest level, moved by r²SCAN's step from its k-point to the true top, and the gap of 6.2 eV is DD-RSH-CAM's by our DFT code. These values leave out spin–orbit coupling, which hardly changes the ground state's gap. DD-RSH-CAM's share of exact exchange falls from 100% at short range to 28% at long range, which is the inverse of the crystal's electronic permittivity, and is half way between at 0.4 Å.", "Only the nearest neighbours are listed, so longer bonds may be left out.", "In our tests on nine oxides of Zn, Cd or main-group metals, DD-RSH-CAM's gap was always wider than the measured one, by 0.7 eV on average. So this gap may be too wide, and levels may lie nearer one edge or both than is given.", "The remaining notes are on the crystal's structure and ground state.", "The gap in r²SCAN is typically 20 to 30% too narrow, by our tests."], "caution": "Some of these results are doubtful; see the notes after them.", "structure": {"cell": {"a": 9.469, "b": 5.735, "c": 11.093, "beta": 114.76}, "sites": [["Ca", "4e", 0.0221, 0.2012, 0.1396], ["Te", "4e", 0.2612, 0.6809, 0.2215], ["Te", "4e", 0.3492, 0.143, 0.4901], ["O", "4e", 0.1171, 0.6428, 0.5866], ["O", "4e", 0.1391, 0.511, 0.2855], ["O", "4e", 0.2043, 0.522, 0.8453], ["O", "4e", 0.2253, 0.0883, 0.5977], ["O", "4e", 0.4779, 0.6066, 0.0909]], "relaxed_in": "r²SCAN", "starting_structure": "a measured one from the Crystallography Open Database"}, "values": {"host_band_gap_eV": 6.19, "stable_charges": [1, -1], "further_charges_may_be_stable": true, "transition_levels": [{"charges": "+1/-1", "above_valence_band_eV": 2.46, "below_conduction_band_eV": 3.73}]}, "ground_state": {"method": "r²SCAN", "program": "our DFT code", "energy_above_hull_meV_per_atom": 0, "magnetic_order": "none"}, "notes_on_the_results": {"notes": ["As the Fermi level rises through the gap, the defect's charge goes from +1 to −1. (+1/−1) lies 2.46 eV above the valence-band top and 3.73 eV below the conduction-band bottom. It takes more than one electron at once, but there the charge 0 lies 0.08 eV higher, so near that a negative U isn't shown.", "Counting from the valence-band top, the study from r²SCAN's energies, in HSE06's gap of 4.7 eV, has (+1/0) unsettled at 1.42 eV; (0/−1) at 1.71 eV. That puts (0/−1) 3.01 eV below HSE06's conduction-band bottom. That study's energy at a charge of 0 isn't plain r²SCAN's, whose self-interaction tends to spread a carrier. The trapped hole's energy is taken from its orbital, as calculated in the same structure without that carrier.", "At a charge of −1, it has 4 O at 1.98 to 2.28 Å, where Te had 4 O at 1.87 to 2.18 Å. At a charge of +1, it has 5 O at 1.88 to 2.08 Å, where Te had 4 O at 1.87 to 2.18 Å, and lies 0.4 Å off the site, and one O atom has moved 0.9 Å towards the defect's site.", "At a charge of 0, DD-RSH-CAM leaves a force of 2.1 eV/Å, net of any in the perfect cell, on an atom of a localised state that misses being stable by 0.08 eV, so that state might gain up to some tenths of an eV by relaxing. With self-interaction taken out, the study in r²SCAN traps a hole 1.71 eV from the valence-band top, at a charge of 0. Methods can differ by half an eV or more on such a carrier, even on one structure."]}, "run_times": {"this_property": ["Our DFT code, r²SCAN DFPT permittivity and Born charges with their ground state (32 atoms, 16 k-points, further k-points of its own for the field's response): 33 s on 16 vCPUs (AMD EPYC).", "Our DFT code, RPA@r²SCAN dielectric matrix at one q-point with its ground state (32 atoms, 2 k-points, 2,282 empty bands, 100 eV screening cutoff): 6.0 min on 16 vCPUs (Intel Xeon).", "Our DFT code, DD-RSH-CAM single point (32 atoms, 12 k-points): 1.8 min on 16 vCPUs (Intel Xeon 6975P-C).", "Our DFT code, DD-RSH-CAM's screened stand-in single point with band energies (32 atoms, 12 k-points, bands at 1 k-point): 2.0 min on 16 vCPUs (AMD EPYC).", "Our DFT code, r²SCAN single point (32 atoms, 16 k-points): 23 s on 4 vCPUs (Intel Xeon 6975P-C).", "Our DFT code, HSE06 single point with band energies (32 atoms, 12 k-points, bands at 1 k-point): 3.1 min on 16 vCPUs (AMD EPYC).", "Our DFT code, r²SCAN single point with band energies (32 atoms, 45 k-points, bands at 4 k-points): 37 s on 16 vCPUs (Intel Xeon).", "Our DFT code, r²SCAN DFPT Γ-point phonons, permittivity and Born charges with their ground state (32 atoms, 16 k-points, further k-points of its own for the field's response): 2.4 min on 16 vCPUs (Intel Xeon).", "pydefect, finite-size charge corrections, 17 runs: 2 to 4 s each on 4 vCPUs, summing to 42 s.", "Its runs, timed or not, include those on the perfect crystal, and the semilocal search for the defect's structures."]}}